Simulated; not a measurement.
{"formula": "Co3RuGa4", "space_group": "Pmmm", "property": "electric field gradients and quadrupole couplings", "method": {"name": "r²SCAN", "program": "dft", "known_error": "In our tests on 74 crystals, none a known magnet or with a U, 83 quadrupole couplings lay typically 10% from the measured ones, but small ones can be far off, and in four salts with nearly degenerate d orbitals Fe's Mössbauer splittings were mostly 1.6 to 3 times too large."}, "notes": ["The gradients are for atoms at rest. Vzz is the tensor's principal value of largest size. A coupling is the size of eQVzz/h, for the isotope's tabulated quadrupole moment Q (Stone, IAEA, INDC(NDS)-0833, 2021). A site's number counts its element's sites in the structure's order.", "The gradients are those of the magnetic state, whose order, uneven filling of the orbitals or slight distortion can give a site a gradient or an asymmetry that the structure's symmetry forbids. Where it makes a site's atoms differ, the largest is given. An NQR line leaves out the hyperfine field of that order, which would split it.", "The remaining notes are on the crystal's structure and ground state.", "r²SCAN puts the magnetic metals Cr, Fe and Co too low in energy beside many of their compounds, so one that has been made can seem unstable, most of all where that element is among its competing phases.", "r²SCAN can give a metal moments that are too large, or that the real one lacks, and can choose the wrong order."], "caution": "Some of these results are doubtful; see the notes after them.", "structure": {"cell": {"a": 2.985, "b": 4.046, "c": 8.093}, "sites": [["Co", "1a", 0, 0, 0], ["Co", "2r", 0, 0.5, 0.2406], ["Ru", "1c", 0, 0, 0.5], ["Ga", "1f", 0.5, 0.5, 0], ["Ga", "1h", 0.5, 0.5, 0.5], ["Ga", "2s", 0.5, 0, 0.2437]], "relaxed_in": "r²SCAN", "starting_structure": "a calculated one from the Alexandria database"}, "values": {"sites": {"Co1": {"Vzz_1e21_V_per_m2": 2.81, "asymmetry": 0.05, "isotope": "59Co", "quadrupole_coupling_size_MHz": 28.5, "highest_NQR_line_MHz": 6.11}, "Co2": {"Vzz_1e21_V_per_m2": 1.77, "asymmetry": 0.02, "isotope": "59Co", "quadrupole_coupling_size_MHz": 18.0, "highest_NQR_line_MHz": 3.85}, "Ru": {"Vzz_1e21_V_per_m2": -1.49, "asymmetry": 0.46, "isotope": "101Ru", "quadrupole_coupling_size_MHz": 16.6, "highest_NQR_line_MHz": 4.78}, "Ga1": {"Vzz_1e21_V_per_m2": 2.05, "asymmetry": 0.0, "Vzz_axis": "along b", "isotope": "69Ga", "quadrupole_coupling_size_MHz": 8.47, "highest_NQR_line_MHz": 4.24}, "Ga2": {"Vzz_1e21_V_per_m2": 5.11, "asymmetry": 0.69, "Vzz_axis": "along c", "isotope": "69Ga", "quadrupole_coupling_size_MHz": 21.1, "highest_NQR_line_MHz": 11.4}, "Ga3": {"Vzz_1e21_V_per_m2": 1.95, "asymmetry": 0.3, "Vzz_axis": "along b", "isotope": "69Ga", "quadrupole_coupling_size_MHz": 8.08, "highest_NQR_line_MHz": 4.1}}}, "ground_state": {"method": "r²SCAN", "program": "dft", "energy_above_hull_meV_per_atom": 28, "magnetic_order": "antiferromagnetic"}, "notes_on_the_results": {"notes": ["By Löwdin's projections, Ga1's p orbital along the axis of Vzz holds 0.80 electrons, and the two across it 0.83 each on average; Ga2's p orbital along the axis of Vzz holds 0.74 electrons, and the two across it 0.76 each on average; Ga3's p orbital along the axis of Vzz holds 0.78 electrons, and the two across it 0.79 each on average. These counts move charge from anions to cations, so they compare only between sites with like neighbours, and to about 0.03 electron. In our tests an imbalance of under 0.2 electron followed the gradient poorly.", "At Co1, Co2 and Ru, a coarser mesh of k-points may change the gradient by up to a quarter, or by 0.04 × 10²¹ V/m² where it is small."]}, "run_times": {"this_property": ["r²SCAN single point with electric field gradients, 2 runs (16 atoms, spin-polarised): 52 s (432 k-points) and 80 s (936 k-points) on 16 vCPUs (AMD EPYC).", "r²SCAN single point (16 atoms, 432 k-points, spin-polarised): 58 s on 16 vCPUs (AMD EPYC).", "Together these used 51 vCPU-minutes."]}}